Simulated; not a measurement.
{"formula": "WMoSe4", "space_group": "P-6m2", "property": "point defect", "of": {"defect": "Nb on W's site"}, "method": {"name": "DD-RSH-CAM supercell at one k-point, with the atoms held where r²SCAN+rVV10 left them after a search in PBEsol, and corrected for its size", "program": "VASP 6.6.1, with our DFT code for the band gap and the permittivities, and pydefect 0.10.1 for the correction", "known_error": "Four deep acceptors' levels were 0.4 to 1.2 eV deeper than measured."}, "notes": ["Charges from +1 to −1 were calculated, in a supercell of 54 atoms whose images lie 9.9 Å apart. There, at one mean-value k-point, away from Γ, VASP relaxed eight defect structures with PBEsol, and then, with r²SCAN+rVV10, the best at each charge that the defect held. A relaxation stops, often at its first step in the second functional, once it is predicted to gain under 4 meV more in the first or 8 meV in the second, and that gain is counted. One that runs out of steps may have up to 50 meV left. The size correction (after Kumagai and Oba) uses a static permittivity of 6.6 to 15.5 by axis.", "Where Nb has a partly filled d or f shell, its levels are less sure, since its structures and spins are r²SCAN's, and a hybrid too can misplace such a shell.", "Only the nearest neighbours are listed, so longer bonds may be left out."], "caution": "Some of these results are doubtful; see the notes after them.", "structure": {"cell": {"a": 3.302, "c": 13.122}, "sites": [["W", "1a", 0, 0, 0], ["Mo", "1d", "1/3", "2/3", 0.5], ["Se", "2g", 0, 0, 0.3736], ["Se", "2h", "1/3", "2/3", 0.1269]], "relaxed_in": "r²SCAN+rVV10", "starting_structure": "a calculated one from the Alexandria database"}, "values": {"host_band_gap_eV": 1.4, "stable_charges": [0, -1], "transition_levels": [{"charges": "0/-1", "above_valence_band_eV": null, "below_conduction_band_eV": null}]}, "ground_state": {"method": "r²SCAN+rVV10", "program": "our DFT code", "energy_above_hull_meV_per_atom": 1, "magnetic_order": "none"}, "notes_on_the_results": {"notes": ["VASP then ran DD-RSH-CAM on two of the defect's structures and on the perfect cell, with the atoms held. Those are the states that were stable in r²SCAN or might become so, and the hybrid hasn't tested any other charge. The valence-band top is the perfect cell's highest level, moved by r²SCAN's step from its k-point to the true top, and the gap of 1.4 eV is DD-RSH-CAM's by our DFT code. These values leave out spin–orbit coupling, which narrows the ground state's gap by 0.06 eV. DD-RSH-CAM's share of exact exchange falls from 100% at short range to 8% at long range, which is the inverse of the crystal's electronic permittivity, and is half way between at 0.4 Å. Where a band edge is made of d levels whose shell isn't full, DD-RSH-CAM's gap can be far too wide: by 1 to 3 eV in the monoxides from MnO to NiO (Liu et al., 2020, J. Phys.: Condens. Matter 32, 015502). In our tests it is 0.7 eV too wide in TiO₂, whose shell is empty, and in LiCoO₂, whose cobalt has no moment, it is 6.5 eV where HSE06 gives 4.2.", "A carrier is widely spread in the hybrid. In so small a cell its exchange with itself and the size correction then make its level too deep, so that isn't settled. In our tests such acceptors came out 0.15 to 0.35 eV deeper than measured.", "As the Fermi level rises through the gap, the defect's charge goes from 0 to −1. (0/−1) isn't settled, and came out 0.33 eV above the valence-band top and 1.08 eV below the conduction-band bottom. No positive state was found to be stable in the gap.", "Counting from the valence-band top, the study from r²SCAN+rVV10's energies, in HSE06's gap of 1.4 eV, has (0/−1) shallow, about 0.089 eV from the valence-band top by a hydrogen-like model.", "At a charge of 0, with one unpaired electron, it has 6 Se at 2.57 Å, where W had 6 Se at 2.53 Å. At a charge of −1, it has 6 Se at 2.57 Å, where W had 6 Se at 2.53 Å.", "At a charge of 0 a carrier has a wide orbital, which in so small a cell gains up to 0.15 eV too much by exchange with itself, so it may be bound that much less.", "The remaining notes are on the crystal's structure and ground state.", "At its size, the gap in r²SCAN+rVV10 is typically 20 to 40% too narrow, by our tests, and can be under half the real one."]}, "run_times": {"this_property": ["Our DFT code, r²SCAN DFPT permittivity and Born charges with their ground state (6 atoms, 300 k-points, further k-points of its own for the field's response): 19 s on 16 vCPUs (AMD EPYC).", "Our DFT code, RPA@r²SCAN dielectric matrix at one q-point with its ground state (6 atoms, 9 k-points, 1,112 empty bands, 150 eV screening cutoff): 36 s on 16 vCPUs (AMD EPYC).", "Our DFT code, DD-RSH-CAM single point (6 atoms, 128 k-points): 25 s on 16 vCPUs (AMD EPYC).", "Our DFT code, DD-RSH-CAM's screened stand-in single point with band energies (6 atoms, 128 k-points, bands at 2 k-points): 67 s on 16 vCPUs (AMD EPYC).", "Our DFT code, r²SCAN single point, 2 runs (6 atoms): 7 s (98 k-points) and 10 s (363 k-points) on 4 vCPUs (AMD EPYC).", "Our DFT code, r²SCAN single point with band energies, 3 runs (6 atoms): from 7 s (98 k-points, bands at 70 k-points) to 16 s (98 k-points, bands at 18 k-points) on 4 vCPUs, summing to 30 s.", "Our DFT code, HSE06 single point with band energies (6 atoms, 128 k-points, bands at 2 k-points): 35 s on 16 vCPUs (AMD EPYC).", "Our DFT code, r²SCAN DFPT Γ-point phonons, permittivity and Born charges with their ground state (6 atoms, 300 k-points, further k-points of its own for the field's response): 34 s on 16 vCPUs (AMD EPYC).", "pydefect, finite-size charge corrections, 8 runs: 2 to 3 s each on 4 vCPUs (AMD EPYC), summing to 20 s.", "Its runs, timed or not, include those on the perfect crystal, and the semilocal search for the defect's structures."]}}